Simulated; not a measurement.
{"formula": "Ni2InSe2S", "space_group": "Cc", "property": "magnetic moments under pressure", "method": {"name": "r²SCAN, from cells of slightly less and more volume with the shape and atoms relaxed, at 0 K", "program": "dft", "known_error": "In our tests of r²SCAN on three strongly magnetic metals, the net moment's fall with pressure was within 12% of the measured one in two of them, but three times too small in YFe₂, and in 29 crystals whose d ln m/d ln V was 1 or more, another meta-GGA found no magnetic order in half, and typically differed by a factor of two in the rest."}, "notes": ["The remaining notes are on the crystal's structure and ground state.", "r²SCAN can give a metal moments that are too large, or that the real one lacks, and can choose the wrong order."], "caution": "The crystal's structure or ground state is in some doubt; see the notes after the results.", "values": {"log_moment_slope_with_log_volume": 1.0, "hydrostatic_bulk_modulus_GPa": 62.1}, "structure": {"cell": {"a": 6.732, "b": 11.599, "c": 6.806, "beta": 106.45}, "sites": [["Ni", "4a", 0, 0.1016, 0], ["Ni", "4a", 0.0559, 0.2457, 0.49], ["In", "4a", 0.0318, 0.4092, 0.0096], ["Se", "4a", 0.3759, 0.1017, 0.1089], ["Se", "4a", 0.432, 0.421, 0.1385], ["S", "4a", 0.3874, 0.2575, 0.6588]], "relaxed_in": "r²SCAN", "starting_structure": "a calculated one from the Open Quantum Materials Database"}, "ground_state": {"method": "r²SCAN", "program": "dft", "energy_above_hull_meV_per_atom": 81, "magnetic_order": "antiferromagnetic"}, "notes_on_the_results": {"notes": ["With 2% less and more volume (steps of 0.02 in ln V), and the shape and atoms relaxed, in the same magnetic order, the pressure changes by +1.29 and −1.19 GPa, which is a bulk modulus of 62.1 GPa. Each 1% of volume changes a by 0.35%, b by 0.36% and c by 0.32%, and the angles too.", "The integral of the spin density's size, which is 0.44 μB per atom, changes by −2.14% when squeezed and by +1.86% when stretched, so d ln m/d ln V is 1.00.", "The remaining notes are on the crystal's structure and ground state.", "In its magnetic order, a distortion strains the crystal by up to 0.2% and shifts atoms by up to 0.03 Å, which is averaged out in the structure that is given.", "The ground state's bands, in r²SCAN, touch or overlap only slightly, and that functional can close a real gap."]}, "run_times": {"this_property": ["r²SCAN relaxation in a fixed cell, 9 runs (24 atoms, 192 k-points, spin-polarised): from 5.8 min (3 steps) to 20 min (5 steps) on 16 vCPUs (Intel Xeon), summing to 99 min."]}}